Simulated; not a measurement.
{"series": "OH replaced by Cl, on Si₀.₅Ge₀.₅(100), with OH on each dimer's Si and H on its Ge, on alternate sides of the row", "what_changes": "the coverage", "about": "These values are gathered from the members' own records, and the series may have further members that aren't given here. A pair of members is compared in the methods that have both. The methods disagree on it if two put it in opposite orders, each by more than any stated margin, and it's otherwise too close to tell if one is within that margin. Signs are counted likewise. A percentage is null where the mean size is within the margin. Agreement between methods doesn't show that they're right.", "quantities": [{"quantity": "the mean energy of OH(surface) + HCl(g) → Cl(surface) + H₂O(g), in eV", "methods_and_checks": ["r²SCAN+rVV10, on the lowest structures that a search on learned potentials and DFT's relaxations found. A mean or a change counts from the starting surface. RPBE, rev-vdW-DF2 and HSE06 are single points on the r²SCAN+rVV10 structures and lattice, and of those only rev-vdW-DF2 has dispersion. The cell keeps the untreated lattice, so a modified layer can be strained. Energies have no zero-point, thermal or spin–orbit terms, and none is a barrier. Against measurements, r²SCAN+rVV10 overbound atoms on metals by a mean 12% of their bonds (28% for halogens), where RPBE erred by 5%, and its shifts of levels were off by 38%. Both missed our marks. No binding energy was checked on a semiconductor."], "members": [{"member": "0.8 per nm², or 1/8 for each (1×1) cell of the unreconstructed face", "note": "The added atoms lie on the surface, and break none of its back bonds.", "r²SCAN+rVV10": -0.24, "RPBE": -0.25, "rev-vdW-DF2": -0.29, "HSE06": -0.23}, {"member": "1.6 per nm², or 1/4 for each (1×1) cell of the unreconstructed face", "note": "The added atoms lie on the surface, and break none of its back bonds.", "r²SCAN+rVV10": -0.23, "RPBE": -0.24, "rev-vdW-DF2": -0.25, "HSE06": -0.24}, {"member": "2.4 per nm², or 3/8 for each (1×1) cell of the unreconstructed face", "note": "The added atoms lie on the surface, and break none of its back bonds.", "r²SCAN+rVV10": -0.23, "RPBE": -0.25, "rev-vdW-DF2": -0.25, "HSE06": -0.23}, {"member": "3.3 per nm², or 1/2 for each (1×1) cell of the unreconstructed face", "note": "The added atoms lie on the surface, and break none of its back bonds.", "r²SCAN+rVV10": -0.22, "RPBE": -0.24, "rev-vdW-DF2": -0.24, "HSE06": -0.23}], "agreement": {"margin": 0.03, "all methods": {"on_each_member's_sign": {"agree": 4, "disagree": 0}, "on_each_pair's_order": {"agree": 0, "disagree": 0, "too_close_to_tell": 6}}, "RPBE against r²SCAN+rVV10": {"on_each_member's_sign": {"agree": 4, "disagree": 0}, "on_each_pair's_order": {"agree": 0, "disagree": 0, "too_close_to_tell": 6}, "mean_difference": -0.015, "mean_absolute_difference_as_percent_of_the_mean_size": 6.5, "mean_absolute_difference_in_changes_between_members_as_percent_of_their_mean_size": null}, "rev-vdW-DF2 against r²SCAN+rVV10": {"on_each_member's_sign": {"agree": 4, "disagree": 0}, "on_each_pair's_order": {"agree": 0, "disagree": 0, "too_close_to_tell": 6}, "mean_difference": -0.0275, "mean_absolute_difference_as_percent_of_the_mean_size": 12.0, "mean_absolute_difference_in_changes_between_members_as_percent_of_their_mean_size": null}, "HSE06 against r²SCAN+rVV10": {"on_each_member's_sign": {"agree": 4, "disagree": 0}, "on_each_pair's_order": {"agree": 0, "disagree": 0, "too_close_to_tell": 6}, "mean_difference": -0.0025, "mean_absolute_difference_as_percent_of_the_mean_size": 3.3, "mean_absolute_difference_in_changes_between_members_as_percent_of_their_mean_size": null}}}, {"quantity": "the rise of the vacuum level over the slab's inside, in eV", "methods_and_checks": ["r²SCAN+rVV10, on the lowest structures that a search on learned potentials and DFT's relaxations found. A mean or a change counts from the starting surface. RPBE, rev-vdW-DF2 and HSE06 are single points on the r²SCAN+rVV10 structures and lattice, and of those only rev-vdW-DF2 has dispersion. The cell keeps the untreated lattice, so a modified layer can be strained. Energies have no zero-point, thermal or spin–orbit terms, and none is a barrier. Against measurements, r²SCAN+rVV10 overbound atoms on metals by a mean 12% of their bonds (28% for halogens), where RPBE erred by 5%, and its shifts of levels were off by 38%. Both missed our marks. No binding energy was checked on a semiconductor."], "members": [{"member": "0.8 per nm², or 1/8 for each (1×1) cell of the unreconstructed face", "r²SCAN+rVV10": 0.54, "RPBE": 0.52, "rev-vdW-DF2": 0.52, "HSE06": 0.54}, {"member": "1.6 per nm², or 1/4 for each (1×1) cell of the unreconstructed face", "r²SCAN+rVV10": 0.41, "RPBE": 0.4, "rev-vdW-DF2": 0.39, "HSE06": 0.41}, {"member": "2.4 per nm², or 3/8 for each (1×1) cell of the unreconstructed face", "r²SCAN+rVV10": 0.7, "RPBE": 0.68, "rev-vdW-DF2": 0.67, "HSE06": 0.7}, {"member": "3.3 per nm², or 1/2 for each (1×1) cell of the unreconstructed face", "r²SCAN+rVV10": 0.97, "RPBE": 0.95, "rev-vdW-DF2": 0.93, "HSE06": 0.98}], "agreement": {"margin": 0.03, "all methods": {"on_each_member's_sign": {"agree": 4, "disagree": 0}, "on_each_pair's_order": {"agree": 6, "disagree": 0}}, "RPBE against r²SCAN+rVV10": {"on_each_member's_sign": {"agree": 4, "disagree": 0}, "on_each_pair's_order": {"agree": 6, "disagree": 0}, "mean_difference": -0.0175, "mean_absolute_difference_as_percent_of_the_mean_size": 2.7, "mean_absolute_difference_in_changes_between_members_as_percent_of_their_mean_size": 1.6}, "rev-vdW-DF2 against r²SCAN+rVV10": {"on_each_member's_sign": {"agree": 4, "disagree": 0}, "on_each_pair's_order": {"agree": 6, "disagree": 0}, "mean_difference": -0.0275, "mean_absolute_difference_as_percent_of_the_mean_size": 4.2, "mean_absolute_difference_in_changes_between_members_as_percent_of_their_mean_size": 3.8}, "HSE06 against r²SCAN+rVV10": {"on_each_member's_sign": {"agree": 4, "disagree": 0}, "on_each_pair's_order": {"agree": 6, "disagree": 0}, "mean_difference": 0.0025, "mean_absolute_difference_as_percent_of_the_mean_size": 0.4, "mean_absolute_difference_in_changes_between_members_as_percent_of_their_mean_size": 1.6}}}, {"quantity": "the energy to take off SiCl(g), in eV", "methods_and_checks": ["r²SCAN+rVV10. Each value is one local removal from the lowest structure that a search found, with ligands from within 5 Å. What stays behind was only relaxed, so a value is an upper bound, and can jump by several eV between members with the atom that was within reach and how well its hole heals. All the methods share those structures, so their agreement doesn't make such a jump a trend in etching. None has been checked against a measurement. RPBE, rev-vdW-DF2 and HSE06 are single points on the r²SCAN+rVV10 structures and lattice, and of those only rev-vdW-DF2 has dispersion. The cell keeps the untreated lattice, so a modified layer can be strained. Energies have no zero-point, thermal or spin–orbit terms, and none is a barrier."], "members": [{"member": "1.6 per nm², or 1/4 for each (1×1) cell of the unreconstructed face", "note": "Bonds cut: 2 Ge–Si and 1 Si–Si. It had 1 of its 1 ligand already. For this product no atom was tried with its neighbours' ligands, which could cost less.", "r²SCAN+rVV10": 6.11, "RPBE": 4.95, "rev-vdW-DF2": 5.52, "HSE06": 5.93}, {"member": "2.4 per nm², or 3/8 for each (1×1) cell of the unreconstructed face", "note": "Bonds cut: 3 Ge–Si. It had 1 of its 1 ligand already. For this product no atom was tried with its neighbours' ligands, which could cost less.", "r²SCAN+rVV10": 5.75, "RPBE": 4.52, "rev-vdW-DF2": 5.13, "HSE06": 5.52}, {"member": "3.3 per nm², or 1/2 for each (1×1) cell of the unreconstructed face", "note": "Bonds cut: 3 Ge–Si. It had 1 of its 1 ligand already. For this product no atom was tried with its neighbours' ligands, which could cost less.", "r²SCAN+rVV10": 5.77, "RPBE": 4.53, "rev-vdW-DF2": 5.14, "HSE06": 5.53}], "agreement": {"margin": 0.03, "all methods": {"on_each_member's_sign": {"agree": 3, "disagree": 0}, "on_each_pair's_order": {"agree": 2, "disagree": 0, "too_close_to_tell": 1}}, "RPBE against r²SCAN+rVV10": {"on_each_member's_sign": {"agree": 3, "disagree": 0}, "on_each_pair's_order": {"agree": 2, "disagree": 0, "too_close_to_tell": 1}, "mean_difference": -1.21, "mean_absolute_difference_as_percent_of_the_mean_size": 20.6, "mean_absolute_difference_in_changes_between_members_as_percent_of_their_mean_size": 22.2}, "rev-vdW-DF2 against r²SCAN+rVV10": {"on_each_member's_sign": {"agree": 3, "disagree": 0}, "on_each_pair's_order": {"agree": 2, "disagree": 0, "too_close_to_tell": 1}, "mean_difference": -0.613, "mean_absolute_difference_as_percent_of_the_mean_size": 10.4, "mean_absolute_difference_in_changes_between_members_as_percent_of_their_mean_size": 11.1}, "HSE06 against r²SCAN+rVV10": {"on_each_member's_sign": {"agree": 3, "disagree": 0}, "on_each_pair's_order": {"agree": 2, "disagree": 0, "too_close_to_tell": 1}, "mean_difference": -0.217, "mean_absolute_difference_as_percent_of_the_mean_size": 3.7, "mean_absolute_difference_in_changes_between_members_as_percent_of_their_mean_size": 16.7}}}]}